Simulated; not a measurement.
{"formula": "Cu4HfTe4", "space_group": "I-42m", "property": "refractive index and optical absorption", "method": {"name": "r²SCAN+rVV10 by independent particles, moved to HSE06's gap, without excitons, local fields, phonons or spin–orbit coupling", "program": "dft", "known_error": "In our tests on 54 crystals with direct gaps over 1.2 eV, it missed the refractive index measured below the gap by 3% on average, while Abbe numbers were about a quarter too high, and absorption near the edge was often only half the measured."}, "notes": ["If p, d or f levels of Te form a band edge, spin–orbit coupling mixes them, which can brighten a weak or forbidden transition, though not one that parity forbids, and can shrink the spread between polarisations.", "The onsets share the error of HSE06's gap. In our tests on nine compounds of Cu with an early transition metal, HSE06 was usually too wide, by 0.3 eV on average, and in two such oxides of Ag it was within 0.25.", "Coordinates of k are in the reciprocal axes of the conventional cell.", "The remaining notes are on the crystal's structure and ground state.", "r²SCAN+rVV10 puts Cu's and Ag's filled d levels too high, so such a compound's gap is typically 0.6 to 1.1 eV too narrow, and can close."], "caution": "Some of these results are doubtful; see the notes after them.", "values": {"refractive_index_at_long_wavelengths": 3.05, "electronic_permittivity": 9.31, "refractive_index_at_589_nm": 3.56, "refractive_index_at_589_nm_by_polarisation": {"across c": 3.55, "along c": 3.58}, "birefringence_at_long_wavelengths": 0.029, "birefringence_at_589_nm": 0.024, "abbe_number": null, "onset_of_direct_absorption_at_1_per_μm_eV": 2.27, "onset_above_band_gap_eV": 0.26, "onset_of_direct_absorption_at_10_per_μm_eV": 2.6, "direct_absorption_at_589_nm_per_μm": 0, "efficiency_of_an_ideal_solar_cell_0.5_μm_thick_by_direct_absorption_percent": 14.4}, "structure": {"cell": {"a": 5.973, "c": 12.214}, "sites": [["Cu", "4c", 0, 0.5, 0], ["Cu", "4e", 0, 0, 0.2327], ["Hf", "2a", 0, 0, 0], ["Te", "8i", 0.2357, 0.2357, 0.3721]], "relaxed_in": "r²SCAN+rVV10", "starting_structure": "a calculated one from the Alexandria database"}, "ground_state": {"method": "r²SCAN+rVV10", "program": "dft", "energy_above_hull_meV_per_atom": 54, "magnetic_order": "none"}, "notes_on_the_results": {"notes": ["Every transition is moved up by 0.64 eV, which makes the least direct gap 2.24 eV, as in HSE06. The band gap in HSE06 is 2.02 eV, and without phonons nothing is absorbed between the two.", "The transition across r²SCAN+rVV10's least direct gap, at a point near k = (0, 0, 0.32), is weak: its Kane energy 2|p|²/m is 0.99 eV, as a mean over polarisations (1.5 across c and 0.00 along c). That is summed over the 2 transitions within about 0.03 eV of the lowest. The first transition at that point whose mean Kane energy is 1 eV or more lies 1.36 eV higher.", "Some polarisation reaches 1 per μm at 2.26 eV, and at 2.48 eV all of them do, a spread of 0.22 eV. By axis, it is first reached at 2.26 eV across c and 2.48 eV along c.", "Up to 9 eV, the mean ε₂, smoothed, has peaks of 15 at 3.7 eV, 9.7 at 5.7 eV and 8.1 at 7.9 eV.", "The mean index rises by 0.8064 from 656 to 486 nm, for an Abbe number of 3.2, which doesn't count, since the crystal absorbs at or near those wavelengths.", "Sunlight (AM1.5G) offers 14.2 mA/cm² above the band gap of 2.02 eV, of which a film 500 nm thick on a mirror, with no reflection at its front, absorbs 9.2 by direct transitions. With only the radiative loss of a perfect absorber with that gap, a film's efficiency would be 14.4%.", "Spin–orbit coupling, which is left out, narrows the least direct gap by 0.10 eV, and may move the onsets by as much."]}, "run_times": {"this_property": ["HSE06 single point with band energies (9 atoms, 75 k-points, bands at 7 k-points): 59 s on 16 vCPUs (AMD EPYC).", "r²SCAN+rVV10 single point with independent-particle optics, 2 runs (9 atoms, 75 k-points): 41 s (1 k-point for the optics, 21 empty bands) and 2.9 min (46 empty bands) on 4 vCPUs (AMD EPYC).", "Together these used 30 vCPU-minutes."]}}